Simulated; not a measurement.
{"formula": "Ba6Ag5In", "space_group": "Immm", "property": "optical response and colour of a metal", "method": {"name": "r²SCAN", "program": "dft", "known_error": "In our tests on 21 metals, its reflectance near 633 nm missed the measured one by 4 percentage points in the median, but by 19 to 28 in copper, TiN and AuAl₂, and in an earlier test by 38 in VN."}, "notes": ["The spectrum is that of independent particles, without local fields or spin–orbit coupling. The free electrons' damping isn't calculated, but taken as 0.1 eV. The transitions between bands are smeared by 0.1 eV, and their lifetimes, which would smooth peaks and dips, are left out.", "A reflectance is a flat surface's at normal incidence, and the colour is that of its mirror reflection in daylight. They and ε are means over polarisations. The film is free-standing and has that mean ε, and the sunlight is AM1.5G. The sphere is far smaller than the wavelength, and a value for a range is a mean over photon energy. The dip is the lowest clear local minimum from 390 to 750 nm, and its place is only rough.", "r²SCAN puts the filled d bands of Ag too high, so any transitions from them begin too low, in a true metal by some tenths of an eV.", "The lowest plasmon is taken as the first energy at which ε₁ rises through zero with an ε₂ under 2, or under 5 if that zero is sharp. The strongest peak of energy loss can lie far higher."], "values": {"unscreened_plasma_energy_of_free_electrons_eV": 2.94, "least_unscreened_plasma_energy_over_polarisations_eV": 2.67, "polarisation_of_plasmon_and_onset": "along a", "lowest_plasmon_eV": 6.6, "interband_onset_eV": null, "reflectance_percent": {"450 nm": 50, "550 nm": 34, "633 nm": 28, "650 nm": 31}, "permittivity_at_633_nm": {"ε1": 1.2, "ε2": 5.2}, "dip_in_reflectance": {"wavelength_nm": 610, "reflectance_percent": 26}, "interband_ε2": {"0.5 eV": 83, "0.75 eV": 25, "1 eV": 11, "1.25 eV": 11, "1.5 eV": 8.7, "2 eV": 5.3, "3 eV": 8.4, "5 eV": 4.2}, "colour_CIELAB": {"L*": 65, "a*": -2, "b*": -18, "C*": 18}, "sunlight_absorbed_by_an_opaque_piece_percent": 47, "daylight_through_a_10_nm_film_percent": 46, "width_of_hyperbolic_range_eV": 0.0, "absorption_of_a_small_sphere_in_water_um2_per_um3": {"400 to 700 nm": 23, "700 to 1350 nm": 14}, "mean_interband_ε2_from_800_to_2500_nm": 22}, "structure": {"cell": {"a": 5.794, "b": 8.29, "c": 17.437}, "sites": [["Ba", "4g", 0, 0.2436, 0], ["Ba", "8l", 0, 0.2509, 0.332], ["Ag", "2b", 0, 0.5, 0.5], ["Ag", "4i", 0, 0, 0.1672], ["Ag", "4j", 0.5, 0, 0.34], ["In", "2c", 0.5, 0.5, 0]], "relaxed_in": "r²SCAN", "starting_structure": "a calculated one from the Alexandria database"}, "ground_state": {"method": "r²SCAN", "program": "dft", "energy_above_hull_meV_per_atom": 43, "magnetic_order": "none"}, "notes_on_the_results": {"notes": ["The free electrons' plasma energy is 2.94 eV (3.3 along a, 2.9 along b and 2.7 along c). The plasmon is given for light polarised along a, where the crystal conducts best. That polarisation's ε₁ first rises through zero at 1.90 eV, but with an ε₂ of 5.1 that is too damped to count as a plasmon. The lowest zero that is sharp, or has little loss, is the plasmon at 6.60 eV. By axis, the lowest plasmons are: 6.60 eV (a zero at 1.90 eV is too damped) along a, 6.59 eV (a zero at 1.88 eV is too damped) along b and 6.67 eV (a zero at 1.90 eV is too damped) along c.", "Up to 8 eV, the mean ε₂ of the transitions between bands has local peaks of 13 at 2.6 eV, 4.3 at 4.9 eV and 2.1 at 7.2 eV. For light polarised along a, the ε₂ of the transitions between bands is already over 1 at 0.3 eV, the lowest energy that is looked at, so no onset is given. A clear window, in which it stays under 1 just above the plasmon, is looked for only where the plasmon lies under 5 eV.", "Between 0.5 and 5 eV, a small sphere of it in water absorbs with its most prominent peak at 4.28 eV, where its cross-section for each volume is 84 μm² per μm³ and ε is −0.93 + 3.2i. The sphere's plasmon needs ε₁ near −3.5 and a small ε₂.", "From 6.90 eV to 6.98 eV, ε₁ is negative for one polarisation and positive for another, and that is the widest of several such stretches. But to count as hyperbolic it has to be larger in size than ε₂ in both, and no such range is 0.05 eV wide. Within that stretch it comes nearest at 6.94 eV, where ε is −0.02 + 2.1i along a, 0.06 + 2.2i along b and −0.06 + 2.1i along c."]}, "run_times": {"this_property": ["r²SCAN single point with independent-particle optics (12 atoms, 144 k-points, 227 bands, k·p interpolation between the k-points): 4.8 min on 4 vCPUs (Intel Xeon)."]}}